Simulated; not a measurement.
{"formula": "Li2CrO2F", "space_group": "P-3m1", "property": "refractive index and optical absorption", "method": {"name": "r²SCAN+U by independent particles, moved to HSE06's gap, without excitons, local fields, phonons or spin–orbit coupling", "program": "dft", "known_error": "We have no test on magnets, and in our tests on 54 other crystals with direct gaps over 1.2 eV, it missed the refractive index measured below the gap by 3% on average."}, "notes": ["In a magnet one shift for all transitions is crude, and those within an ion's own shell, which colour many such crystals, are missing. Its magnetic order, with its orbitals, has less symmetry than the given structure, and so adds to any difference between polarisations. Domains, or warmth, would average that part out.", "The onsets share the error of HSE06's gap. In our tests on 44 magnetic insulators of 3d metals, HSE06 missed the measured gap, mostly an edge of absorption, by 0.7 eV on average, and was usually too wide.", "The remaining notes are on the crystal's structure and ground state.", "In our tests on oxides, the gap in r²SCAN with a U missed measured ones by 0.5 eV on average, and was about as often too wide as too narrow.", "r²SCAN+U can choose the wrong magnetic order, or give one to a crystal that really has none."], "caution": "Some of these results are doubtful; see the notes after them.", "values": {"refractive_index_at_long_wavelengths": 1.83, "electronic_permittivity": 3.36, "refractive_index_at_589_nm": 1.86, "refractive_index_at_589_nm_by_polarisation": {"across c": 1.9, "along c": 1.78}, "birefringence_at_long_wavelengths": 0.113, "birefringence_at_589_nm": 0.125, "abbe_number": 39, "onset_of_direct_absorption_at_1_per_μm_eV": 5.19, "onset_above_band_gap_eV": 0.02, "onset_of_direct_absorption_at_10_per_μm_eV": 5.51, "direct_absorption_at_589_nm_per_μm": 0, "efficiency_of_an_ideal_solar_cell_0.5_μm_thick_by_direct_absorption_percent": 0.0}, "structure": {"cell": {"a": 2.886, "c": 7.09}, "sites": [["Li", "2d", "1/3", "2/3", 0.3398], ["Cr", "1a", 0, 0, 0], ["O", "2d", "1/3", "2/3", 0.8456], ["F", "1b", 0, 0, 0.5]], "relaxed_in": "r²SCAN+U (U = 1 eV on Cr)", "starting_structure": "a calculated one, made by putting other elements into a structure from the Materials Project or the Crystallography Open Database and relaxing it with the learned potential PET-OMat"}, "ground_state": {"method": "r²SCAN+U", "program": "dft", "energy_above_hull_meV_per_atom": 2, "magnetic_order": "antiferromagnetic"}, "notes_on_the_results": {"notes": ["Every transition is moved up by 1.54 eV, which makes the least direct gap 5.17 eV, as in HSE06. That is also its band gap.", "The transition across r²SCAN+U's least direct gap is weak: its Kane energy 2|p|²/m is 0.04 eV, as a mean over polarisations (0.06 across c and 0.01 along c). The first transition at that point whose mean Kane energy is 1 eV or more lies 2.34 eV higher.", "Some polarisation reaches 1 per μm at 5.17 eV, and at 5.41 eV all of them do, a spread of 0.24 eV. By axis, it is first reached at 5.18 eV across c and 5.39 eV along c.", "Up to 12 eV, the mean ε₂, smoothed by 0.1 eV, has peaks of 1.8 at 5.9 eV, 4.7 at 8.1 eV, 4.5 at 8.8 eV and 4.2 at 9.7 eV.", "The order of its spins splits polarisations that the given structure makes alike, so the spread of the onsets is unsure, and the birefringence may owe something to that order.", "The remaining notes are on the crystal's structure and ground state.", "A non-collinear magnetic order, of which none was calculated, is likely to be lower.", "In its magnetic order, a distortion strains the crystal by up to 0.3% and shifts atoms by up to 0.02 Å, which is averaged out in the structure that is given."]}, "run_times": {"this_property": ["HSE06 single point with band energies (24 atoms, 36 k-points, bands at 7 k-points, spin-polarised): 75 s on 16 vCPUs (Intel Xeon).", "r²SCAN+U single point with independent-particle optics (24 atoms, 288 k-points, 144-point k-mesh for the optics, 152 bands, k·p interpolation between the k-points, spin-polarised): 3.3 min on 16 vCPUs (Intel Xeon).", "r²SCAN+U single point with independent-particle optics (24 atoms, 288 k-points, 1 k-point for the optics, 56 empty bands, spin-polarised): 90 s on 16 vCPUs (Intel Xeon).", "Together these used 97 vCPU-minutes."]}}